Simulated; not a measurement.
{"formula": "Mg3Ru3Ga2B", "space_group": "P-62m", "property": "Bader charges", "method": {"name": "r²SCAN, with Bader's analysis of the density", "program": "our DFT code", "known_error": "In our tests on over 100 crystals, our DFT code's and VASP's mean charges of an element differed by 0.01 e in the median, and by about 0.3 e at most, in perchlorates, where our DFT code's match a calculation with all the electrons."}, "notes": ["A Bader charge is not an oxidation state: in a salt it's usually smaller, and in an alloy it also counts how the atoms share the space.", "Our own script averages the atoms' charges, and gives any maximum of the density on a bond between two like atoms of a non-metal or metalloid to those atoms.", "Electrons between the atoms, as in an electride, count as an atom's unless the density has a maximum there."], "values": {"mean_charges_e": {"Mg": 1.61, "Ru": -0.99, "Ga": -0.68, "B": -0.48}, "mean_basin_volumes_Å3": {"Mg": 5.1, "Ru": 20.7, "Ga": 19.1, "B": 9.2}}, "structure": {"cell": {"a": 6.806, "c": 3.11}, "sites": [["Mg", "3f", 0.3712, 0, 0], ["Ru", "3g", 0.7513, 0, 0.5], ["Ga", "2d", "1/3", "2/3", 0.5], ["B", "1a", 0, 0, 0]], "relaxed_in": "r²SCAN", "starting_structure": "a calculated one from the Alexandria database"}, "ground_state": {"method": "r²SCAN", "program": "our DFT code", "energy_above_hull_meV_per_atom": 54, "magnetic_order": "none"}, "run_times": {"this_property": ["Our DFT code, r²SCAN single point with Bader charges (9 atoms, 1,024 k-points): 50 s on 4 vCPUs (AMD EPYC)."]}}